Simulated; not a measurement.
{"formula": "HfZrAs", "space_group": "P-62m", "property": "optical response and colour of a metal", "method": {"name": "r²SCAN", "program": "dft", "known_error": "In our tests on 21 metals, its reflectance near 633 nm missed the measured one by 4 percentage points in the median, but by 19 to 28 in copper, TiN and AuAl₂, and in an earlier test by 38 in VN."}, "notes": ["The spectrum is that of independent particles, without local fields or spin–orbit coupling. The free electrons' damping isn't calculated, but taken as 0.1 eV. The transitions between bands are smeared by 0.1 eV, and their lifetimes, which would smooth peaks and dips, are left out.", "A reflectance is a flat surface's at normal incidence, and the colour is that of its mirror reflection in daylight. They and ε are means over polarisations. The film is free-standing and has that mean ε, and the sunlight is AM1.5G. The sphere is far smaller than the wavelength, and a value for a range is a mean over photon energy.", "The lowest plasmon is taken as the first energy at which ε₁ rises through zero with an ε₂ under 2, or under 5 if that zero is sharp. The strongest peak of energy loss can lie far higher. Over 8 eV ε₁ often grazes zero, so the plasmon can be many eV wide, and another zero could have counted. Its energy hasn't been tested against measurement."], "caution": "The crystal's structure or ground state is in some doubt; see the notes after the results.", "structure": {"cell": {"a": 7.273, "c": 3.812}, "sites": [["Hf", "3f", 0.254, 0, 0], ["Zr", "3g", 0.5904, 0, 0.5], ["As", "1b", 0, 0, 0.5], ["As", "2c", "1/3", "2/3", 0]], "relaxed_in": "r²SCAN", "starting_structure": "a calculated one from the Open Quantum Materials Database"}, "values": {"unscreened_plasma_energy_of_free_electrons_eV": 2.29, "least_unscreened_plasma_energy_over_polarisations_eV": 1.94, "polarisation_of_plasmon_and_onset": "across c", "lowest_plasmon_eV": 18.67, "interband_onset_eV": null, "reflectance_percent": {"450 nm": 50, "550 nm": 65, "633 nm": 66, "650 nm": 65}, "permittivity_at_633_nm": {"ε1": -6.1, "ε2": 37}, "interband_ε2": {"0.5 eV": 53, "0.75 eV": 34, "1 eV": 35, "1.25 eV": 28, "1.5 eV": 35, "2 eV": 34, "3 eV": 9.1, "5 eV": 9.8}, "plasmonic_quality_−ε1/ε2_at_633_nm": 0.17, "colour_CIELAB": {"L*": 84, "a*": -5, "b*": 13, "C*": 14}, "sunlight_absorbed_by_an_opaque_piece_percent": 42, "daylight_through_a_10_nm_film_percent": 18, "width_of_hyperbolic_range_eV": 0.0, "absorption_of_a_small_sphere_in_water_um2_per_um3": {"400 to 700 nm": 17, "700 to 1350 nm": 3.3}, "mean_interband_ε2_from_800_to_2500_nm": 34}, "ground_state": {"method": "r²SCAN", "program": "dft", "energy_above_hull_meV_per_atom": 39, "magnetic_order": "none"}, "notes_on_the_results": {"notes": ["The free electrons' plasma energy is 2.29 eV (2.4 across c and 1.9 along c). The plasmon is given for light polarised across c, where the crystal conducts best. That polarisation's ε₁ first rises through zero at 0.31 eV, but with an ε₂ of 76 that is too damped to count as a plasmon. The lowest zero that is sharp, or has little loss, is the plasmon at 18.67 eV.", "Up to 8 eV, the mean ε₂ of the transitions between bands has local peaks of 43 at 1.8 eV, 15 at 4.5 eV and 10 at 6.8 eV. For light polarised across c, the ε₂ of the transitions between bands is already over 1 at 0.3 eV, the lowest energy that is looked at, so no onset is given. A clear window, in which it stays under 1 just above the plasmon, is looked for only where the plasmon lies under 5 eV.", "At 633 nm, depending on the polarisation, it reflects 67% across c and 62% along c, a contrast of 6 points by the unrounded values.", "Between 0.5 and 5 eV, a small sphere of it in water absorbs with its most prominent peak at 2.85 eV, where its cross-section for each volume is 33 μm² per μm³ and ε is −2.7 + 8.4i for the polarisation that absorbs most. By 5 eV that cross-section has risen further, to 56. The sphere's plasmon needs ε₁ near −3.5 and a small ε₂.", "From 5.58 eV to 6.29 eV, ε₁ is negative for one polarisation and positive for another, and that is the widest of several such stretches. But to count as hyperbolic it has to be larger in size than ε₂ in both, and no such range is 0.05 eV wide. Within that stretch it comes nearest at 5.88 eV, where ε is 1.0 + 6.5i across c and −1.3 + 8.1i along c.", "The remaining notes are on the crystal's structure and ground state.", "Another structure of this formula, one from Alexandria in space group Pnma, lies 23 meV per atom below the crystal.", "Spin–orbit coupling takes the ground state's density of states at the Fermi level from 0.47 to 0.62 per eV per atom. So large a change may come from a sharp peak, and is then unreliable."]}, "run_times": {"this_property": ["r²SCAN single point with independent-particle optics (9 atoms, 432 k-points, 163 bands, k·p interpolation between the k-points): 2.2 min on 4 vCPUs (Intel Xeon)."]}}